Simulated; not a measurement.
{"formula": "Sr2ZnBi2", "space_group": "Ibam", "property": "relaxed structure and formation energy", "method": {"name": "r²SCAN+rVV10", "program": "our DFT code", "known_error": "On compounds with a large volume per atom in our tests, it missed measured formation enthalpies by 0.06 eV per atom and volumes by 1.7% on average. Its competing phases and elements may have used one too. Put on one zero, their energies agreed within 0.13 meV per atom in nine of ten, but about one magnetic run in fifty ended in another state."}, "notes": ["A learned potential took the relaxation's first steps, and DFT finished it. No distortion of lower symmetry was looked for, except any that an order of spins or orbitals brings, so the crystal may be unstable against one.", "The values with spin–orbit coupling rest on a further run, with no atom moved. All the others leave it out. In our tests on six compounds, our DFT code and VASP differed by 0.01 eV per atom on average in the coupling's effect on the formation energy.", "The hull is built from a list of measured and predicted phases of these elements, in the same method. Most of those were relaxed by a learned potential and then loosely by DFT, which in a few left the potential's cell as it was.", "Without spin–orbit coupling, which lowers free atoms of Tl, Pb, Bi and Po, the cohesive energy is too high.", "The formation energy is relative to fcc Sr (ferromagnetic in r²SCAN+rVV10, unlike the real metal; the moments lower that metal by about 8 meV per Sr atom), hcp Zn and rhombohedral Bi."], "caution": "Some of these results are doubtful; see the notes after them.", "values": {"formation_energy_eV_per_atom": -0.861, "energy_above_hull_meV_per_atom": 0, "cohesive_energy_eV_per_atom": 2.99, "band_gap_eV": 0.0, "states_at_fermi_level_per_eV_per_atom": 0.03, "unenhanced_sommerfeld_coefficient_mJ_per_K2_per_mol_of_atoms": 0.06, "density_g_per_cm3": 6.6, "volume_Å3_per_atom": 33.12, "magnetic_order": "none", "formation_energy_with_spin_orbit_eV_per_atom": -0.841, "band_gap_with_spin_orbit_eV": 0.0, "states_at_fermi_level_with_spin_orbit_per_eV_per_atom": 0.1, "dimensions_of_bonding": 3, "is_polar": false, "nearest_neighbours_Å": {"Zn–Bi": 2.82, "Sr–Zn": 3.26}, "neighbours": {"Sr": "2 Zn at 3.26 Å and 6 Bi at 3.40 to 3.59 Å", "Zn": "4 Bi at 2.82 Å and 4 Sr at 3.26 Å", "Bi": "2 Zn at 2.82 Å (75° apart) and 6 Sr at 3.40 to 3.59 Å"}, "shortest_distances_of_other_pairs_Å": {"Zn–Zn": 3.43}, "lowest_mixture_of_other_formulas": [{"formula": "Sr11Bi10", "space_group": "I4/mmm", "share_of_atoms": 0.57, "formation_energy_eV_per_atom": -1.06, "structure_is_from": "the Materials Project"}, {"formula": "Sr4Zn51", "space_group": "R-3", "share_of_atoms": 0.216, "formation_energy_eV_per_atom": -0.218, "structure_is_from": "the Materials Project"}, {"formula": "Sr2Bi3", "space_group": "Pnna", "share_of_atoms": 0.214, "formation_energy_eV_per_atom": -0.855, "structure_is_from": "the Materials Project"}], "energy_above_that_mixture_meV_per_atom": -26}, "structure": {"cell": {"a": 7, "b": 13.772, "c": 6.87}, "sites": [["Sr", "8j", 0.2066, 0.3654, 0], ["Zn", "4a", 0, 0, 0.25], ["Bi", "8j", 0.2179, 0.1184, 0]], "relaxed_in": "r²SCAN+rVV10", "before_relaxation": {"source": "a guess, made by putting other elements into another crystal's structure, and relaxing or resizing it with learned potentials", "space_group": "Ibam", "cell": {"a": 7.029, "b": 13.851, "c": 6.913}, "sites": [["Sr", "8j", 0.2082, 0.3654, 0], ["Zn", "4a", 0, 0, 0.25], ["Bi", "8j", 0.218, 0.1175, 0]]}}, "notes_on_the_results": {"notes": ["The states at the Fermi level are averaged over about 0.1 eV. Its bands overlap so little that this average may be what gives it most of them, so they and the Sommerfeld coefficient are only rough.", "Learned potentials relaxed some other structures of this formula and put them higher, and DFT didn't calculate them. The nearest is in space group P-6m2, and is estimated to lie about 140 meV per atom higher.", "The relaxed crystal is itself among the listed phases, one built by analogy with a form of Ba₂ZnBi₂.", "No moments survive from a start with parallel spins.", "It has no gap, as the valence and conduction bands overlap, by at least 0.04 eV.", "With spin–orbit coupling it has no gap, as the valence and conduction bands overlap by at least 0.60 eV. Without it there is none, as they overlap by at least 0.04 eV. The two overlaps come from different k-points, so a change in them needn't all be the coupling's.", "Its bands, in r²SCAN+rVV10, touch or overlap only slightly, and that functional can close a real gap."]}, "run_times": {"relaxation_and_ground_state": ["The learned potential PET-MAD, first guess at the structure, which DFT may not use (10 atoms): 9 s on 4 vCPUs (AMD EPYC).", "Our DFT code, r²SCAN+rVV10 single point, 2 runs (10 atoms): 13 s (96 k-points, light settings) and 15 s (32 k-points, spin-polarised) on 4 vCPUs (AMD EPYC).", "Our DFT code, r²SCAN+rVV10 single point, 2 runs (10 atoms): 8 s (96 k-points, spin-polarised, light settings) and 12 s (245 k-points) on 16 vCPUs (AMD EPYC).", "Our DFT code, r²SCAN+rVV10 relaxation (10 atoms, 128 k-points, 5 steps): 13 s on 16 vCPUs (AMD EPYC).", "Our DFT code, r²SCAN+rVV10 single point with band energies, 2 runs (10 atoms, 128 k-points): 14 s (bands at 116 k-points) and 25 s (bands at 411 k-points) on 16 vCPUs (AMD EPYC).", "Our DFT code, r²SCAN+rVV10 single point with band energies (10 atoms, 128 k-points, bands at 8 k-points): 21 s on 4 vCPUs (AMD EPYC).", "Our DFT code, r²SCAN+rVV10 single point with density of states (10 atoms, 75 k-points, 600-point k-mesh for the density of states): 20 s on 16 vCPUs (AMD EPYC).", "Our DFT code, r²SCAN+rVV10+SOC single point with density of states (10 atoms, 75 k-points, 600-point k-mesh for the density of states): 35 s on 16 vCPUs (AMD EPYC).", "Our DFT code, r²SCAN+rVV10+SOC single point with band energies (10 atoms, 75 k-points, bands at 11 k-points): 16 s on 16 vCPUs (AMD EPYC).", "Together these used 42 vCPU-minutes."]}}